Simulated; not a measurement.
{"formula": "Sb4As2Se3", "space_group": "C2/m", "property": "point defect", "of": {"defect": "Se vacancy", "site": ["Se", "4i", 0.1896, 0, 0.8053]}, "method": {"name": "r²SCAN+rVV10 supercell at one k-point, searched from several starting structures in PBEsol, corrected for its size, and set against HSE06's band edges", "program": "VASP 6.6.1, with our DFT code for the band edges and the permittivity, and pydefect 0.10.1 for the correction", "known_error": "Seven anion vacancies' levels were 0.6 eV from measured ones on average; formation energies were 0.5 eV off for Schottky and Frenkel pairs, nearly all in halides, and a like calculation of neutral oxygen vacancies was 0.8 eV off; those tests had no host whose gap r²SCAN closes."}, "caution": "Some of these results are doubtful; see the notes after them.", "values": {"stable_charges": [0], "further_charges_may_be_stable": true, "transition_levels": [], "formation_energy_with_fermi_level_at_valence_band_top_eV": {"+2": 0.96, "0": 0.78}, "formation_energy_with_fermi_level_in_mid_gap_eV": 0.78, "growth_for_these_energies": {"favours_the_defect": "most", "chemical_potentials_from_elements_at_0_K_eV": {"Se": -0.49}, "in_equilibrium_with": ["the phases into which the crystal would decompose, in its place", "elemental Sb", "solid SbAs from the Materials Project", "solid Sb₂AsSe₂ from our own calculations"]}}, "structure": {"cell": {"a": 14.017, "b": 3.977, "c": 10.52, "beta": 121.88}, "sites": [["Sb", "4i", 0.184, 0, 0.32], ["Sb", "4i", 0.3969, 0, 0.1053], ["As", "4i", 0.4042, 0, 0.5988], ["Se", "2a", 0, 0, 0], ["Se", "4i", 0.1896, 0, 0.8053]], "relaxed_in": "r²SCAN+rVV10", "starting_structure": "a calculated one from the Alexandria database"}, "ground_state": {"method": "r²SCAN+rVV10", "program": "our DFT code", "energy_above_hull_meV_per_atom": 76, "magnetic_order": "none"}, "notes_on_the_results": {"notes": ["Charges from +2 to 0 were calculated, in a supercell of 54 atoms whose images lie 10.8 Å apart. There, at one mean-value k-point, away from Γ, VASP relaxed eight defect structures with PBEsol, and then, with r²SCAN+rVV10, the best at each charge that the defect held. A relaxation stops, often at its first step in the second functional, once it is predicted to gain under 4 meV more in the first or 8 meV in the second, and that gain is counted. One that runs out of steps may have up to 50 meV left. The size correction (after Kumagai and Oba) uses a static permittivity taken as 80 to over 200 by axis. In our DFT code's perturbation theory with r²SCAN a polar vibration is imaginary, at 70i cm⁻¹, perhaps only for want of k-points, and that vibration is taken as real and very soft. That functional gives this crystal next to no gap, so the permittivity is a rough one, from a coarse k-mesh that avoids the points of high symmetry. Of two sites it is on the one that is lowest at a charge of +2, by 0.40 eV in PBEsol. Its other charges were started only there, and on another site its levels may differ.", "Aligned by the mean electrostatic potential, HSE06's valence-band top lies 0.07 eV below r²SCAN+rVV10's, and its conduction-band bottom 0.08 eV above r²SCAN+rVV10's, whose bands overlap by 0.08 eV with the supercell's settings. Since its bands meet or nearly do, r²SCAN+rVV10's edges needn't be the same states as HSE06's, so whatever rests on them is rough. Spin–orbit coupling is left out, and may narrow that gap by up to a few tenths of an eV. Unless it is said below, a deep level stays put while those edges move, so its depth changes by that edge's shift.", "The defect is neutral at every Fermi level, with no level in the gap. No positive state was found to be stable in the gap (though the crossing (+2/0) lies only 0.09 eV inside the valence band).", "At a charge of 0, its 3 nearest Sb (at first 2.74 to 2.95 Å away) move by up to 0.3 Å inwards.", "At a charge of +2 it or the atoms near it can rearrange, but the best such structure that was found misses being stable by 0.18 eV where it comes nearest: its 3 nearest Sb (at first 2.74 to 2.95 Å away) move about 0.05 Å outwards.", "These energies put the crystal 76 meV per atom above its competing phases of other formulas, so it is taken as level with them, which narrows the chemical potentials' range or fixes them.", "No run was made at a negative charge, since the search stops where PBEsol shows no level of the defect's own for more electrons, so such a state isn't ruled out. Not every starting structure settled in the search for a distortion that traps an electron at a charge of +2, so a lower state at a charge of +1 may have been missed.", "No growth is in equilibrium with so unstable a crystal. Its own atoms' chemical potentials are on average 0.08 eV higher than those that are used, and one element's may be many times that, which would shift the formation energies, but not the levels.", "The remaining notes are on the crystal's structure and ground state.", "The crystal's relaxation moved far from the starting structure.", "The ground state's bands, in r²SCAN+rVV10, touch or overlap only slightly, and that functional can close a real gap."]}, "run_times": {"this_property": ["Our DFT code, r²SCAN single point, 2 runs (9 atoms): 7 s (48 k-points) and 19 s (160 k-points) on 4 vCPUs.", "Our DFT code, r²SCAN single point (9 atoms, 400 k-points): 10 s on 16 vCPUs (Intel Xeon).", "Our DFT code, r²SCAN single point with band energies (9 atoms, 200 k-points, bands at 241 k-points): 10 s on 16 vCPUs (AMD EPYC).", "Our DFT code, r²SCAN single point with band energies, 2 runs (9 atoms, 200 k-points): 23 s (bands at 33 k-points) and 31 s (bands at 65 k-points) on 4 vCPUs (Intel Xeon 6975P-C).", "Our DFT code, HSE06 single point with band energies, 4 runs (9 atoms, 81 k-points): from 2.6 min (bands at 9 k-points) to 7.8 min (bands at 10 k-points) on 16 vCPUs, summing to 20 min.", "Our DFT code, r²SCAN single point with band energies (9 atoms, 108 k-points, bands at 4 k-points): 6 s on 16 vCPUs (Intel Xeon).", "Our DFT code, r²SCAN DFPT permittivity and Born charges with their ground state (9 atoms, 36 k-points): 8.3 min on 4 vCPUs (AMD EPYC 9R45).", "Our DFT code, r²SCAN DFPT Γ-point phonons with their ground state (9 atoms, 36 k-points): 29 min on 4 vCPUs (Intel Xeon 6975P-C).", "pydefect, finite-size charge corrections, 6 runs: 2 to 4 s each on 4 vCPUs, summing to 16 s.", "Its runs, timed or not, include those on the perfect crystal, and any on an element, but not those behind its hull of competing phases."]}}